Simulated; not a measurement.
{"property": "core-level binding energies and their shifts (XPS)", "surface": "GaN(10-10), with one OH on each top Ga and one H on each top N", "species": "SiMe3Cl (chlorotrimethylsilane), after a reaction on the surface. It is split into C3H10OSi (with OH from the slab, with no bond to the surface) and Cl (bonded to the surface's Ga). Within the adsorbate 1 Si–Cl bond opened. Within the slab 1 Ga–O bond opened.", "structure_from": "r²SCAN+rVV10 in our DFT code relaxed it, after a search with a learned potential. That search was for the whole adsorbate and met this product on the way, so other products may lie lower, and the barrier to it wasn't calculated. In that functional it lies at -1.31 eV from the clean slab and the free adsorbate.", "series": ["Core levels of the products of the adsorption of SiMe3Cl on GaN(10-10), changing how the surface is ended"], "slab": "The slab was cut from the bulk crystal, with 4 bilayers and the same ending on its back. That and the lowest 2 bilayers are held. The best arrangements from annealing with the learned potential PET-MAD-S were at most 0.01 eV lower in DFT. Here its cell has 48 Ga, 48 N, 12 O, 33 H, Si, 3 C and Cl in all, on 0.99 nm², which makes 1.01 of the added species per nm².", "definition": "A binding energy is the energy that takes one electron out of that atom's core shell, with the other electrons relaxed and the nuclei held, as in the main line of an X-ray photoelectron spectrum (XPS). It counts from the clean face's vacuum level, with the substrate's own lines held where they are on the clean face, as spectra are aligned in practice. A measured spectrum counts from the sample's Fermi level, and so lies several eV lower, so it's the distances between the lines here, the substrate's included, that compare with one. A shift is this line less the other, so that a positive one is a higher binding energy. Its initial-state part is the change in the depth of the shell's Kohn–Sham level without a hole, and its final-state part is the rest, which is negative where the hole is better screened. Satellites, multiplets and vibrations are left out.", "method": "Plane-wave PAW DFT in VASP 6.6.1, in r²SCAN, HSE06 and PBEsol, all on that one structure, with a cutoff of 450 eV, real-space projectors, Gaussian smearing of 0.05 eV, the Γ point, and the Coulomb kernel cut off across the vacuum. The PAW files are Ga_d, N_GW, O, H, Si_GW, C and Cl_GW. Each energy is the difference of two self-consistent total energies, with and without the hole (ΔSCF). The hole is spherical and has no spin, and the rest of the core is frozen. The runs have no spin. The electron leaves the slab. Our own classical correction turns the thin slab, with a hole in every cell, into a thick solid with one hole. It treats the hole as a charge in a layered dielectric (after Komsa and Pasquarello, Phys. Rev. Lett. 110, 095505, 2013), whose permittivity is the slab's own answer to a field in r²SCAN. With a hole the bands' fillings are held, with few or no empty bands, so VASP's warnings of too few bands and of their order are expected. The energy is minimised until a step gains under 3 meV, or for at most 16 steps (twice, if those still gain over 30), in PBEsol from the ground state's orbitals, and then in each other functional from the last one's. That aims at the state which grows out of the ground state, though where the hole pulls an empty level down, electrons can drift into it. Charges are Bader's, from critic2, and count the hole's own. They're only a rough guide to a shift, since a hole makes its atom's basin swell, and the border between two atoms of one element moves easily. So a species' gain of Bader electrons overstates what the hole draws from the slab, most of all where its atom is bonded to the surface. A bond here is a distance within about 0.4 Å of the sum of two covalent radii. For H that is 0.3 Å, so a line's fragment may be named without an H that bridges to the surface.", "scale": "The calculation gives only differences, so each functional is made to match one measured line of each element, which no shift depends on: Si 2p3/2 at 107.1 eV in SiH4 gas (our estimate from the 107.3 eV that Ozaki et al., 2016 give for Si 2p, which we take for the doublet's centre); Cl 2p3/2 at 207.39 eV in HCl gas (as given by Beach, 1985); C 1s at 290.84 eV in CH4 gas (as given by Wang and Chong, 2025); Ga 2p3/2 at 1116.4 eV from the Fermi level in gallium (as given by the X-Ray Data Booklet), with HSE06 made to match r²SCAN on GaMe3 gas instead; O 1s at 539.9 eV in H2O gas (as given by Ozaki et al., 2016); N 1s at 405.52 eV in NH3 gas (as given by Jana and Herbert, 2023). ", "known_errors": "Our lab check was on OH, water and small molecules on oxides, half of them on TiO₂. r²SCAN missed 14 measured shifts between two lines of one element in one sample by 0.30 eV on average, or 11% of their mean size (HSE06 by 0.31 eV and PBEsol by 0.29 eV), and by 1.1 at most, and had the right sign in 14 of the 14 of 0.2 eV or more. It missed 4 distances between lines of unlike elements by 0.34 eV on average, or 0.16% (HSE06 by 0.26 eV and PBEsol by 0.53 eV), and by 0.5 at most. That met our own marks. It had no case like this one, with such a species on this sort of substrate, so these values' errors may be larger. The scale of Ga is set in a metallic crystal, and carries over to other materials less well. On such scales r²SCAN's binding energies of gases were off from measurements by -0.1 to +0.1 eV for Sn, -1.2 to -0.3 eV for Ti, -1.1 to -0.3 eV for Cr, +0.3 to +0.4 eV for Fe and +0.2 to +0.9 eV for Co (at most 0.3%), and no other element was tested. A distance between such a line and another element's has that error too, and shifts between like compounds should be surer. On the molecules by which we chose the PAW files, r²SCAN's shifts differed on average from those of all-electron PySCF, whose whole core relaxes, by 0.18 eV for Si (7%; 6 molecules; 0.11 eV in the final-state part alone), 0.09 eV for Cl (3%; 7 molecules; 0.03 eV in the final-state part alone), 0.05 eV for C (1%; 10 molecules; 0.03 eV in the final-state part alone), 0.04 eV for Ga (2%; 4 molecules; 0.29 eV in the final-state part alone), 0.03 eV for O (2%; 8 molecules; 0.05 eV in the final-state part alone) and 0.04 eV for N (1%; 8 molecules; 0.02 eV in the final-state part alone). In tests on a few insulators and semiconductors, a line moved by 0.03 eV on average and 0.16 at most with the holes twice as far apart, at the same coverage (21 holes, in PBEsol); by 0.03 eV on average and 0.10 at most with a thicker slab (9 holes, in PBEsol); by 0.01 eV on average and 0.08 at most with a finer k-mesh (15 holes, in PBEsol); by 0.03 eV on average and 0.13 at most with a cutoff of 600 eV and exact projectors (9 holes, in r²SCAN). Between our thin slabs of one compound, the distance of the substrate's own lines from each other varies by up to about 0.4 eV (0.7 in SrTiO₃). No shift of a surface species from a free molecule was checked against measurements, and such a one also has the error of the face's vacuum level. The lines are for this coverage, and include the field of the species in the other cells. In three PBEsol tests outside metals, a quarter of the coverage moved a line by 0.14 to 0.37 eV, or 14 to 27% of the species' change to the vacuum level. A line also depends on its structure: bonds 0.02 Å shorter moved one molecule's Hf 4f by 0.22 eV.", "substrate": {"about": "Its own lines are of a hole on one atom near the clean slab's middle, which is only 6 Å under its outermost atoms, moved by their initial-state shifts to the mean of that element's atoms there.", "binding_energy_eV": {"Ga 2p3/2": {"r²SCAN": 1122.12, "HSE06": 1122.23, "PBEsol": 1121.91}, "N 1s": {"r²SCAN": 402.17, "HSE06": 402.32, "PBEsol": 402.33}}, "electronic_permittivity_in_the_slab's_middle_in_r²SCAN": 5.3, "change_of_the_vacuum_level_from_the_clean_face's_in_r²SCAN_eV": 0.06}, "lines": [{"line": "Si 2p3/2", "atom": "Si1", "which_is": "Si in C3H9Si, bonded to 3 C, and to O of the surface", "atoms_like_it_with_itself": 1, "bond_lengths_ang": {"C": [1.86, 1.86, 1.87], "surface O": [1.67]}, "height_over_the_clean_face's_outermost_heavy_atom_ang": 2.4, "binding_energy_eV": {"r²SCAN": 105.3, "HSE06": 105.36, "PBEsol": 105.24}, "shifts": [{"from": "free SiMe3Cl's Si bonded to 3 C and Cl", "eV": {"r²SCAN": -1.61, "HSE06": -1.59, "PBEsol": -1.66}, "initial-state_part_in_r²SCAN_eV": -0.78, "final-state_part_in_r²SCAN_eV": -0.83}], "in_r²SCAN": {"bader_charge_without_and_with_the_hole_e": [2.9, 2.23], "species'_gain_of_bader_electrons_with_the_hole": 0.24, "correction_for_the_hole's_images_already_included_eV": 4.23}}, {"line": "Cl 2p3/2", "atom": "Cl2", "which_is": "Cl, bonded to Ga of the surface", "atoms_like_it_with_itself": 1, "bond_lengths_ang": {"surface Ga": [2.19]}, "hydrogen_bonds": ["accepted from O, 2.54 Å from the H"], "height_over_the_clean_face's_outermost_heavy_atom_ang": 0.4, "binding_energy_eV": {"r²SCAN": 203.91, "HSE06": 203.94, "PBEsol": 203.87}, "shifts": [{"from": "free SiMe3Cl's Cl bonded to Si", "eV": {"r²SCAN": -1.41, "HSE06": -1.36, "PBEsol": -1.45}, "initial-state_part_in_r²SCAN_eV": 0.23, "final-state_part_in_r²SCAN_eV": -1.64}], "in_r²SCAN": {"bader_charge_without_and_with_the_hole_e": [-0.63, 0.08], "species'_gain_of_bader_electrons_with_the_hole": 0.25, "correction_for_the_hole's_images_already_included_eV": 3.72}}, {"line": "C 1s", "atom": "C3", "which_is": "C in C3H9Si, bonded to 3 H and Si", "atoms_like_it_with_itself": 3, "bond_lengths_ang": {"H": [1.09, 1.09, 1.09], "Si": [1.86]}, "height_over_the_clean_face's_outermost_heavy_atom_ang": 2.8, "binding_energy_eV": {"r²SCAN": 288.77, "HSE06": 288.84, "PBEsol": 288.79}, "shifts": [{"from": "free SiMe3Cl's C bonded to 3 H and Si", "eV": {"r²SCAN": -1.37, "HSE06": -1.33, "PBEsol": -1.41}, "initial-state_part_in_r²SCAN_eV": -0.44, "final-state_part_in_r²SCAN_eV": -0.93}], "in_r²SCAN": {"bader_charge_without_and_with_the_hole_e": [-0.73, -1.41], "species'_gain_of_bader_electrons_with_the_hole": 0.1, "range_of_the_like_atoms'_initial-state_shifts_from_this_one_eV": [-0.08, 0.0], "correction_for_the_hole's_images_already_included_eV": 4.29}}, {"line": "Ga 2p3/2", "atom": "Ga4", "which_is": "surface Ga bonded to 3 N, and to Cl of the species", "atoms_like_it_with_itself": 1, "bond_lengths_ang": {"N": [1.93, 1.93, 1.94], "species Cl": [2.19]}, "height_over_the_clean_face's_outermost_heavy_atom_ang": -1.7, "binding_energy_eV": {"r²SCAN": 1122.6, "HSE06": 1122.72, "PBEsol": 1122.37}, "shifts": [{"from": "the substrate's own line", "eV": {"r²SCAN": 0.48, "HSE06": 0.49, "PBEsol": 0.46}, "initial-state_part_in_r²SCAN_eV": 0.27, "final-state_part_in_r²SCAN_eV": 0.21}], "in_r²SCAN": {"bader_charge_without_and_with_the_hole_e": [1.62, 1.94], "correction_for_the_hole's_images_already_included_eV": 3.53}}, {"line": "O 1s", "atom": "O5", "which_is": "surface O bonded to H, and to Si of the species", "atoms_like_it_with_itself": 1, "bond_lengths_ang": {"H": [0.99], "species Si": [1.67]}, "hydrogen_bonds": ["accepted from N, 1.95 Å from the H", "donated to O, 1.72 Å from the H"], "height_over_the_clean_face's_outermost_heavy_atom_ang": 0.9, "binding_energy_eV": {"r²SCAN": 536.15, "HSE06": 536.15, "PBEsol": 536.12}, "in_r²SCAN": {"bader_charge_without_and_with_the_hole_e": [-1.52, -0.92], "correction_for_the_hole's_images_already_included_eV": 4.0}}], "agreement_of_the_functionals": {"shifts_whose_sign_they_agree_on": 4, "shifts_whose_sign_they_disagree_on": 0, "their_mean_span": "0.07 eV, or 6% of the shifts' mean size"}, "clean_face's_top_atoms'_binding_energies_in_r²SCAN_eV": ["O bonded to H and Ga, 0.0 Å deep: 536.26", "Ga bonded to O and 3 N, 1.7 Å deep: 1122.24", "Ga bonded to 4 N, 2.6 Å deep: 1122.35"], "structure": {"about": "In Å, with z along the outward normal. The atoms with lines are numbered, and the rest of the species and the slab's nearest atoms follow.", "cell_ang": [[10.845, 0.0, 0.0], [-4.937, 9.095, 0.0], [0.0, 0.0, 28.0]], "atoms": ["Si1 0.00 0.00 0.00", "Cl2 -3.75 1.10 -1.93", "C3 0.00 -1.81 0.42", "Ga4 -3.83 1.63 -4.06", "O5 -0.67 0.15 -1.52", "C 1.73 0.70 -0.03", "H 2.22 0.62 0.95", "H 2.37 0.18 -0.75", "H 1.72 1.76 -0.30", "H 0.34 -1.98 1.44", "H -1.01 -2.23 0.34", "H 0.66 -2.36 -0.26", "C -1.04 0.97 1.20", "H -2.06 0.58 1.24", "H -0.63 0.94 2.21", "H -1.10 2.02 0.90", "H -0.85 1.10 -1.73", "N -4.91 0.32 -4.97", "N -4.74 3.34 -4.13", "N -2.12 1.83 -4.94", "H 0.36 0.48 -3.14", "H -5.57 5.91 -1.79", "H -8.27 -1.71 -2.04", "O -9.05 -2.15 -2.42", "H -4.93 3.67 -3.18", "H -5.92 -0.21 -1.80", "H -2.37 -0.92 -3.12", "H 0.20 3.08 -2.03", "O -0.65 2.70 -2.31", "O -6.51 -0.68 -2.40", "N 0.55 0.27 -4.13", "O 2.00 3.95 -2.38", "O -6.15 5.41 -2.39", "Ga -3.98 -1.38 -4.97", "Ga -2.42 2.39 -6.80", "Ga -5.22 0.87 -6.81", "Ga -1.18 0.12 -4.97", "Ga -6.47 3.17 -4.99", "Ga -6.61 0.08 -4.05", "Ga -3.66 4.69 -5.00"]}, "run_times": ["the ground state of a slab in VASP, in PBEsol and then r²SCAN and then HSE06, with its answer to a field (146 atoms): 2,897 s on 16 vCPUs (AMD EPYC).", "a core hole of a slab in VASP, in PBEsol and then r²SCAN and then HSE06, 5 runs (146 atoms): 1,413 to 1,865 s each on 16 vCPUs (AMD EPYC, Intel Xeon)."]}